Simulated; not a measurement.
{"formula": "Sr2InGe", "space_group": "P2_1/m", "property": "optical response and colour of a metal", "method": {"name": "r²SCAN", "program": "dft", "known_error": "In our tests on 21 metals, its reflectance near 633 nm missed the measured one by 4 percentage points in the median, but by 19 to 28 in copper, TiN and AuAl₂, and in an earlier test by 38 in VN."}, "notes": ["The spectrum is that of independent particles, without local fields or spin–orbit coupling. The free electrons' damping isn't calculated, but taken as 0.1 eV. The transitions between bands are smeared by 0.1 eV, and their lifetimes, which would smooth peaks and dips, are left out.", "A reflectance is a flat surface's at normal incidence, and the colour is that of its mirror reflection in daylight. They and ε are means over polarisations. The film is free-standing and has that mean ε, and the sunlight is AM1.5G. The sphere is far smaller than the wavelength, and a value for a range is a mean over photon energy.", "The lowest plasmon is taken as the first energy at which ε₁ rises through zero with an ε₂ under 2, or under 5 if that zero is sharp. The strongest peak of energy loss can lie far higher. Over 8 eV ε₁ often grazes zero, so the plasmon can be many eV wide, and another zero could have counted. Its energy hasn't been tested against measurement."], "values": {"unscreened_plasma_energy_of_free_electrons_eV": 2.03, "least_unscreened_plasma_energy_over_polarisations_eV": 1.11, "polarisation_of_plasmon_and_onset": "in the direction in which the crystal conducts best", "lowest_plasmon_eV": 11.23, "interband_onset_eV": null, "reflectance_percent": {"450 nm": 46, "550 nm": 45, "633 nm": 44, "650 nm": 43}, "permittivity_at_633_nm": {"ε1": 9.2, "ε2": 18}, "interband_ε2": {"0.5 eV": 3.5, "0.75 eV": 5.7, "1 eV": 7.7, "1.25 eV": 13, "1.5 eV": 12, "2 eV": 18, "3 eV": 11, "5 eV": 5.1}, "colour_CIELAB": {"L*": 73, "a*": 1, "b*": -1, "C*": 2}, "sunlight_absorbed_by_an_opaque_piece_percent": 57, "daylight_through_a_10_nm_film_percent": 28, "width_of_hyperbolic_range_eV": 0.26, "absorption_of_a_small_sphere_in_water_um2_per_um3": {"400 to 700 nm": 15, "700 to 1350 nm": 5.3}, "mean_interband_ε2_from_800_to_2500_nm": 8.7}, "structure": {"cell": {"a": 6.501, "b": 4.459, "c": 9.428, "beta": 107.62}, "sites": [["Sr", "2e", 0.1958, 0.25, 0.4217], ["Sr", "2e", 0.7207, 0.25, 0.9384], ["In", "2e", 0.6385, 0.25, 0.2844], ["Ge", "2e", 0.148, 0.25, 0.7859]], "relaxed_in": "r²SCAN", "starting_structure": "a calculated one from the Alexandria database"}, "ground_state": {"method": "r²SCAN", "program": "dft", "energy_above_hull_meV_per_atom": 15, "magnetic_order": "none"}, "notes_on_the_results": {"notes": ["The free electrons' plasma energy is 2.03 eV (2.7 at 35° from c, 2.0 along b and 1.1 at 18° from a). The plasmon is given for light polarised in the direction in which the crystal conducts best. That polarisation's ε₁ first rises through zero at 0.79 eV, but with an ε₂ of 9.6 that is too damped to count as a plasmon. The lowest zero that is sharp, or has little loss, is the plasmon at 11.23 eV.", "Up to 8 eV, the mean ε₂ of the transitions between bands has a local peak of 18 at 2.0 eV. For light polarised in the direction in which the crystal conducts best, the ε₂ of the transitions between bands is already over 1 at 0.3 eV, the lowest energy that is looked at, so no onset is given. A clear window, in which it stays under 1 just above the plasmon, is looked for only where the plasmon lies under 5 eV.", "At 633 nm, by axis, ε is 6.6 + 7.9i at 39° from c, 7.9 + 28i along b and 13 + 17i at 22° from a. Depending on the polarisation, the reflectance runs from 32 to 56%, a contrast of 24 points.", "The absorption of a small sphere of it in water has no strong, clear peak between 0.5 and 5 eV, but rises to 84 μm² per μm³ by 5 eV. The sphere's plasmon needs ε₁ near −3.5 and a small ε₂.", "From 0.35 eV to 0.61 eV the crystal is hyperbolic: ε₁ is negative for one polarisation and positive for another, and in both larger in size than ε₂. The loss matters least at 0.48 eV, where ε is −25 + 11i at 39° from c and 12 + 5.6i at 21° from a. Its lower end is set by the positive ε₁, and just beyond it ε is 7.9 + 8.6i at 21° from a. Its upper end is set by the negative ε₁, and just beyond it ε is −8.2 + 8.3i at 37° from c."]}, "run_times": {"this_property": ["r²SCAN single point with independent-particle optics (8 atoms, 240 k-points, 90 empty bands): 38 min on 4 vCPUs (AMD EPYC)."]}}